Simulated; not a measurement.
{"material": "amorphous SiO₂/largely crystalline HfO₂ with an oxide layer of Hg, at 3.6×10¹⁴ cations/cm²", "family": "thinner and thicker dipole layers between amorphous silica and largely crystalline hafnia", "design": {"dopant": "Hg", "codopant": null, "share": 50, "cations": 4}, "added_cations_1e14_per_cm2": {"Hg": 3.63}, "method": "Learned potentials made this structure. NEP89 quenched the two films, and PET-MAD relaxed them, and then, with every mass set to 25 u, melted the middle of the stack at 5000 K, held it at 3200 K for 4.5 ps, cooled it to 1400 K in 9 ps and then to 100 K, and relaxed it. r²SCAN at 500 eV (PAW, Γ point, dipole correction) then relaxed it for up to 12 steps, towards 0.12 eV/Å. Atoms tagged 0 stayed where the potentials put them, and those tagged 2 moved as one body. The undoped stacks' and crystalline oxides' values were calculated beforehand in the DFT code, with the same PAW files. A threshold shift is the vacuum step of a blank, which is the same stack with a layer of HfO₂, less this stack's. The blank's layer has as many cations as this one. What HSE06 adds to the blank is taken from a blank with eight. No cell was tested for whether bonds still join the silica to the hafnia.", "check_against_measurements": "At this dose the method failed its check. With La, Al and Y, mean shifts from the blank were 0.165 V off, where predicting no shift gives 0.166, though the three came out in the measured order. From the stack with no layer, which wasn't the check's zero, they were 0.05 V off. The measured values were interpolated or scaled from other doses, and the other elements and quantities are unchecked at this one. No measured shift was compared for Hg.", "limits": "There is no silicon channel, gate metal or fixed charge, and the layer was put at the interface by hand. The potentials have no explicit long-range electrostatics. PET-MAD's energies favour large dipoles more than r²SCAN's do, so it probably exaggerates differences between layers. The slab's free faces can set its gap. The melt's height is fixed by an assumed volume for each oxide, which the added thickness mostly repeats.", "note": "This is one small glass. Its step scatters from glass to glass by 0.6 to 1.2 V, depending on the layer, so only the mean of many is a prediction. A state's shares are as the DFT code divides it among the atoms, and another division would give other shares.", "zero_of_the_shifts": "The blank only adds HfO₂ to HfO₂, which should shift nothing, yet its vacuum step lies 0.21 ± 0.05 V from that of the stack with no layer, for an unknown cause. So the zero of these shifts is unsure by about that much, and those from the blank were mostly more negative than the measured ones.", "threshold_shift_of_all_cells_V": {"mean": -0.625, "standard_error": 0.087, "cells": 96, "mean_from_the_stack_with_no_layer": -0.365}, "r2SCAN": {"vacuum_step_hafnia_less_silica_eV": -0.976, "slab_gap_eV": 2.729, "highest_filled_state_shares": {"O": 0.94, "Si": 0.0, "Hf": 0.06, "Hg": 0.0}, "lowest_empty_state_shares": {"O": 0.45, "Si": 0.01, "Hf": 0.06, "Hg": 0.48}, "threshold_shift_V": -0.213, "largest_force_left_eV_per_angstrom": 0.92, "dopants": {"Hg": {"effective_coordination_number": 2.01, "oxygen_bond_angstrom": 1.99, "share_of_its_oxygens_on_Si": 0.5, "share_of_its_oxygens_on_Hf": 0.62}}, "Si_O_Si_bridges": 44, "oxygens_on_one_Si": 9, "O_O_bonds": 0}, "structure_from_the_learned_potentials": {"cell_angstrom": [10.5, 10.5, 28.0], "elements": "O O Si O O O O O O O Si O O O Si Si O O Si Si O O Si Si O O Si O Si Si O Si Si Si Si Si O Si Si O Si O Si O O O O O Si O O O O O O Si O O O O O O O Si O O Si O O O O O O Hf Hf Hf O O O Hf O O O O O Hf O O O Hf Hf Hf O O O Hf O O O O O Hf O O O O O O O Hf O O O O Hf O Hf O O Hf Hf O O O Hf O O O O O Hf O Hf Hf Hf Hf O Hf O O O Hf O Hf O O Hg Hg O O Hg Hg", "tags": "10100010110100101111011010000011100011111111101011110000100000100001011122112221211122111112122221211212212122121111121221112222222111121112222111111111", "positions_angstrom": [[8.67, 8.898, 10.093], [10.096, 2.97, 6.169], [1.058, 9.606, 11.309], [10.276, 7.886, 8.292], [8.275, 9.634, 7.649], [0.673, 5.413, 7.411], [8.557, 5.423, 10.159], [6.567, 9.819, 5.504], [8.46, 4.408, 13.044], [1.066, 0.499, 12.107], [7.968, 6.648, 6.518], [0.062, 3.739, 15.367], [10.433, 0.871, 7.714], [6.603, 4.826, 8.51], [6.266, 8.046, 11.309], [10.237, 1.318, 6.159], [7.106, 2.134, 12.849], [1.632, 2.026, 14.124], [1.475, 2.844, 15.519], [1.845, 5.231, 10.963], [8.426, 7.992, 5.662], [3.764, 1.88, 11.217], [7.641, 3.449, 12.038], [3.906, 7.888, 8.068], [1.123, 6.27, 9.84], [9.047, 0.356, 5.535], [1.273, 0.52, 8.545], [5.052, 3.951, 6.689], [8.095, 9.594, 6.036], [8.754, 8.41, 8.601], [6.474, 4.261, 11.204], [3.548, 7.809, 11.096], [3.166, 2.575, 9.89], [2.573, 0.771, 6.005], [4.541, 2.48, 7.139], [5.128, 10.182, 6.169], [2.388, 8.777, 11.672], [0.559, 0.922, 13.591], [8.742, 8.971, 11.708], [7.616, 7.914, 12.236], [6.935, 5.328, 10.031], [3.209, 6.266, 11.122], [8.2, 1.067, 13.467], [2.689, 4.062, 10.182], [0.261, 4.352, 11.112], [2.347, 10.496, 7.44], [9.667, 1.791, 13.461], [4.578, 6.407, 7.919], [9.494, 4.08, 10.136], [8.644, 2.898, 10.859], [6.259, 6.754, 10.328], [1.779, 5.105, 12.673], [7.896, 7.128, 8.087], [5.435, 1.147, 6.851], [3.135, 2.264, 6.343], [9.962, 4.317, 7.131], [6.317, 9.466, 10.534], [4.354, 2.448, 8.746], [2.32, 7.533, 7.829], [6.473, 6.124, 6.161], [8.878, 5.3, 6.408], [1.109, 0.936, 5.324], [3.946, 8.391, 9.61], [0.96, 6.769, 8.305], [9.624, 3.639, 8.578], [4.681, 8.892, 7.054], [5.628, 5.337, 7.312], [1.856, 1.828, 9.266], [3.78, 10.468, 5.245], [10.332, 8.703, 11.909], [0.272, 10.187, 14.565], [0.992, 9.93, 9.719], [5.758, 5.657, 20.744], [7.012, 2.155, 22.326], [10.39, 4.779, 13.525], [5.76, 2.187, 18.582], [8.481, 5.659, 20.931], [5.758, 2.156, 20.743], [5.72, 0.406, 22.7], [3.558, 7.524, 17.05], [5.719, 7.412, 22.7], [1.784, 0.506, 18.938], [1.556, 1.708, 16.718], [9.875, 5.713, 17.224], [0.466, 3.908, 22.692], [9.597, 7.407, 21.218], [7.204, 8.835, 16.732], [7.063, 3.325, 17.656], [4.627, 5.796, 16.887], [3.246, 0.363, 17.547], [8.361, 0.121, 16.789], [7.015, 9.154, 22.326], [4.553, 0.361, 19.116], [3.233, 2.158, 20.94], [5.761, 9.152, 20.742], [9.595, 3.907, 21.218], [0.466, 0.407, 22.693], [7.72, 5.663, 16.255], [8.482, 9.156, 20.932], [6.962, 0.484, 18.18], [10.169, 7.416, 19.072], [4.345, 7.41, 21.23], [9.413, 1.971, 17.06], [8.162, 7.405, 22.748], [2.907, 3.907, 22.752], [4.467, 7.738, 19.003], [5.719, 3.91, 22.701], [4.564, 3.789, 19.155], [8.16, 3.907, 22.744], [1.757, 9.156, 22.325], [1.711, 3.715, 18.508], [0.465, 7.407, 22.693], [2.916, 7.304, 15.157], [7.357, 7.575, 18.912], [8.783, 3.973, 17.0], [2.059, 9.001, 17.412], [0.446, 2.035, 18.523], [0.508, 5.651, 20.736], [4.838, 8.017, 12.091], [1.759, 5.655, 22.324], [7.014, 5.657, 22.325], [2.324, 6.119, 17.928], [10.225, 6.5, 14.153], [4.27, 2.144, 17.202], [9.596, 0.408, 21.22], [3.23, 9.16, 20.94], [2.906, 0.408, 22.755], [3.231, 5.659, 20.938], [0.505, 2.155, 20.738], [8.162, 0.406, 22.747], [4.346, 0.408, 21.231], [9.751, 0.354, 19.068], [8.447, 7.342, 17.357], [0.513, 9.271, 18.635], [5.956, 9.034, 18.532], [4.347, 3.91, 21.228], [9.702, 3.831, 18.965], [3.497, 4.312, 17.522], [2.664, 3.902, 15.707], [0.507, 9.152, 20.738], [8.478, 2.156, 20.931], [1.759, 2.157, 22.324], [2.905, 7.407, 22.753], [0.64, 5.489, 18.69], [4.552, 9.385, 16.951], [9.694, 9.071, 17.076], [6.025, 5.538, 14.933], [3.71, 5.523, 13.74], [8.343, 10.368, 12.388], [7.794, 0.628, 14.954], [1.1, 8.236, 14.637], [5.072, 0.44, 10.911]]}, "structure_after_r2SCAN": {"cell_angstrom": [10.5, 10.5, 28.0], "elements": "O O Si O O O O O O O Si O O O Si Si O O Si Si O O Si Si O O Si O Si Si O Si Si Si Si Si O Si Si O Si O Si O O O O O Si O O O O O O Si O O O O O O O Si O O Si O O O O O O Hf Hf Hf O O O Hf O O O O O Hf O O O Hf Hf Hf O O O Hf O O O O O Hf O O O O O O O Hf O O O O Hf O Hf O O Hf Hf O O O Hf O O O O O Hf O Hf Hf Hf Hf O Hf O O O Hf O Hf O O Hg Hg O O Hg Hg", "tags": "10100010110100101111011010000011100011111111101011110000100000100001011122112221211122111112122221211212212122121111121221112222222111121112222111111111", "positions_angstrom": [[8.628, 8.918, 10.084], [10.096, 2.97, 6.169], [1.084, 9.621, 11.26], [10.276, 7.886, 8.292], [8.275, 9.634, 7.649], [0.673, 5.413, 7.411], [8.563, 5.46, 10.144], [6.567, 9.819, 5.504], [8.431, 4.517, 13.021], [1.15, 0.54, 12.013], [7.968, 6.648, 6.518], [0.247, 3.923, 15.178], [10.433, 0.871, 7.714], [6.603, 4.826, 8.51], [6.272, 8.1, 11.348], [10.237, 1.318, 6.159], [7.152, 2.237, 12.869], [1.776, 2.245, 13.896], [1.688, 3.056, 15.298], [1.893, 5.243, 10.874], [8.426, 7.992, 5.662], [3.748, 1.986, 11.233], [7.604, 3.548, 12.017], [3.906, 7.888, 8.068], [1.073, 6.275, 9.846], [9.047, 0.356, 5.535], [1.273, 0.52, 8.545], [5.052, 3.951, 6.689], [8.095, 9.594, 6.036], [8.754, 8.41, 8.601], [6.447, 4.369, 11.205], [3.57, 7.824, 11.057], [3.161, 2.589, 9.86], [2.573, 0.771, 6.005], [4.541, 2.48, 7.139], [5.128, 10.182, 6.169], [2.383, 8.756, 11.643], [0.718, 1.098, 13.458], [8.715, 9.068, 11.68], [7.629, 8.002, 12.284], [6.936, 5.402, 10.003], [3.21, 6.292, 11.03], [8.321, 1.218, 13.41], [2.66, 4.09, 10.04], [0.244, 4.357, 11.111], [2.347, 10.496, 7.44], [9.802, 1.934, 13.309], [4.578, 6.407, 7.919], [9.474, 4.104, 10.114], [8.592, 2.959, 10.852], [6.318, 6.856, 10.308], [1.865, 5.006, 12.585], [7.896, 7.128, 8.087], [5.435, 1.147, 6.851], [3.135, 2.264, 6.343], [9.962, 4.317, 7.131], [6.323, 9.57, 10.688], [4.354, 2.448, 8.746], [2.32, 7.533, 7.829], [6.473, 6.124, 6.161], [8.878, 5.3, 6.408], [1.109, 0.936, 5.324], [3.989, 8.431, 9.598], [0.96, 6.769, 8.305], [9.624, 3.639, 8.578], [4.681, 8.892, 7.054], [5.628, 5.337, 7.312], [1.854, 1.808, 9.293], [3.78, 10.468, 5.245], [10.314, 8.789, 11.877], [0.611, 10.454, 14.572], [0.99, 9.894, 9.678], [6.043, 5.955, 20.558], [7.298, 2.453, 22.139], [10.411, 4.822, 13.334], [6.056, 2.509, 18.403], [8.766, 5.957, 20.744], [6.044, 2.454, 20.557], [6.006, 0.704, 22.514], [3.788, 7.915, 16.87], [6.004, 7.71, 22.513], [2.087, 0.812, 18.758], [1.834, 1.972, 16.522], [10.277, 5.995, 17.044], [0.751, 4.206, 22.505], [9.882, 7.706, 21.032], [7.564, 9.112, 16.65], [7.344, 3.665, 17.394], [4.63, 6.028, 16.25], [3.558, 0.666, 17.362], [8.686, 0.42, 16.762], [7.3, 9.452, 22.139], [4.837, 0.696, 18.914], [3.518, 2.456, 20.753], [6.046, 9.451, 20.556], [9.88, 4.206, 21.031], [0.752, 0.705, 22.506], [8.314, 5.998, 15.941], [8.768, 9.455, 20.745], [7.258, 0.798, 18.086], [10.467, 7.709, 18.875], [4.63, 7.708, 21.043], [9.728, 2.264, 16.93], [8.447, 7.704, 22.562], [3.192, 4.206, 22.565], [4.8, 7.984, 18.732], [6.004, 4.208, 22.514], [4.858, 4.124, 18.905], [8.445, 4.206, 22.558], [2.043, 9.454, 22.139], [2.011, 3.985, 18.291], [0.75, 7.705, 22.506], [3.039, 7.891, 15.001], [7.666, 7.818, 18.775], [9.152, 4.226, 16.875], [2.377, 9.308, 17.287], [0.758, 2.317, 18.374], [0.794, 5.95, 20.549], [4.833, 7.982, 12.095], [2.044, 5.953, 22.138], [7.299, 5.956, 22.139], [2.703, 6.388, 17.781], [10.415, 6.607, 13.9], [4.559, 2.461, 16.989], [9.881, 0.706, 21.033], [3.516, 9.458, 20.753], [3.192, 0.706, 22.568], [3.516, 5.957, 20.752], [0.791, 2.454, 20.551], [8.447, 0.704, 22.56], [4.632, 0.706, 21.044], [10.03, 0.629, 18.854], [8.858, 7.657, 17.293], [0.839, 9.585, 18.491], [6.283, 9.307, 18.379], [4.632, 4.208, 21.042], [10.024, 4.136, 18.79], [3.72, 4.482, 17.293], [2.843, 4.148, 15.459], [0.793, 9.451, 20.551], [8.764, 2.455, 20.745], [2.045, 2.455, 22.137], [3.19, 7.706, 22.566], [1.0, 5.798, 18.536], [4.87, 9.697, 16.759], [10.05, 9.354, 16.912], [6.406, 5.974, 15.38], [2.81, 6.322, 13.846], [8.401, 10.477, 12.38], [8.059, 0.841, 14.934], [0.467, 8.438, 14.387], [5.037, 0.525, 10.992]]}, "run_times": ["melt and quench of 2 cells with the learned potential PET-MAD, 64 runs (152 atoms): 1,968 to 5,319 s each on 4 vCPUs (AMD EPYC, Intel Xeon).", "r²SCAN relaxation, 122 runs (152 atoms): 125 to 1,780 s each on 16 vCPUs (AMD EPYC, Intel Xeon).", "HSE06 single point, 4 runs (152 atoms): 335 to 426 s each on 16 vCPUs (AMD EPYC)."]}